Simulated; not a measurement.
{"formula": "Sc3TiGa12", "space_group": "P4/mmm", "property": "optical response and colour of a metal", "method": {"name": "r²SCAN", "program": "dft", "known_error": "In our tests on 21 metals, its reflectance near 633 nm missed the measured one by 4 percentage points in the median, but by 19 to 28 in copper, TiN and AuAl₂, and in an earlier test by 38 in VN."}, "notes": ["The spectrum is that of independent particles, without local fields or spin–orbit coupling. The free electrons' damping isn't calculated, but taken as 0.1 eV. The transitions between bands are smeared by 0.1 eV, and their lifetimes, which would smooth peaks and dips, are left out.", "A reflectance is a flat surface's at normal incidence, and the colour is that of its mirror reflection in daylight. They and ε are means over polarisations. The film is free-standing and has that mean ε, and the sunlight is AM1.5G. The sphere is far smaller than the wavelength, and a value for a range is a mean over photon energy.", "The lowest plasmon is taken as the first energy at which ε₁ rises through zero with an ε₂ under 2, or under 5 if that zero is sharp. The strongest peak of energy loss can lie far higher. Over 8 eV ε₁ often grazes zero, so the plasmon can be many eV wide, and another zero could have counted. Its energy hasn't been tested against measurement."], "structure": {"cell": {"a": 4.043, "c": 16.14}, "sites": [["Sc", "1a", 0, 0, 0], ["Sc", "2g", 0, 0, 0.2543], ["Ti", "1b", 0, 0, 0.5], ["Ga", "1c", 0.5, 0.5, 0], ["Ga", "1d", 0.5, 0.5, 0.5], ["Ga", "2h", 0.5, 0.5, 0.2527], ["Ga", "4i", 0, 0.5, 0.1266], ["Ga", "4i", 0, 0.5, 0.3799]], "relaxed_in": "r²SCAN", "starting_structure": "a calculated one from the Alexandria database"}, "values": {"unscreened_plasma_energy_of_free_electrons_eV": 5.78, "least_unscreened_plasma_energy_over_polarisations_eV": 5.63, "polarisation_of_plasmon_and_onset": "none, as they are those of the mean ε", "lowest_plasmon_eV": 14.76, "interband_onset_eV": null, "reflectance_percent": {"450 nm": 64, "550 nm": 66, "633 nm": 64, "650 nm": 64}, "permittivity_at_633_nm": {"ε1": -3.1, "ε2": 36}, "interband_ε2": {"0.5 eV": 68, "0.75 eV": 31, "1 eV": 24, "1.25 eV": 23, "1.5 eV": 32, "2 eV": 36, "3 eV": 18, "5 eV": 11}, "plasmonic_quality_−ε1/ε2_at_633_nm": 0.08, "colour_CIELAB": {"L*": 85, "a*": -2, "b*": 1, "C*": 2}, "sunlight_absorbed_by_an_opaque_piece_percent": 33, "daylight_through_a_10_nm_film_percent": 12, "width_of_hyperbolic_range_eV": 0.0, "absorption_of_a_small_sphere_in_water_um2_per_um3": {"400 to 700 nm": 10, "700 to 1350 nm": 4.4}, "mean_interband_ε2_from_800_to_2500_nm": 31}, "ground_state": {"method": "r²SCAN", "program": "dft", "energy_above_hull_meV_per_atom": 16, "magnetic_order": "none"}, "notes_on_the_results": {"notes": ["The free electrons' plasma energy is 5.78 eV (5.9 across c and 5.6 along c). The mean ε₁ first rises through zero at 1.31 eV, but with an ε₂ of 26 that is too damped to count as a plasmon. The lowest zero that is sharp, or has little loss, is the plasmon at 14.76 eV.", "Up to 8 eV, the mean ε₂ of the transitions between bands has a local peak of 36 at 1.9 eV. It is already over 1 at 0.3 eV, the lowest energy that is looked at, so no onset is given. A clear window, in which it stays under 1 just above the plasmon, is looked for only where the plasmon lies under 5 eV.", "Between 0.5 and 5 eV, a small sphere of it in water absorbs with its most prominent peak at 1.25 eV, where its cross-section for each volume is 5.5 μm² per μm³ and ε is −3.0 + 24i for the polarisation that absorbs most. By 5 eV that cross-section has risen further, to 43. The sphere's plasmon needs ε₁ near −3.5 and a small ε₂.", "From 1.29 eV to 1.35 eV, ε₁ is negative for one polarisation and positive for another, and that is the widest of several such stretches. But to count as hyperbolic it has to be larger in size than ε₂ in both, and no such range is 0.05 eV wide. Within that stretch it comes nearest at 1.31 eV, where ε is 1.4 + 26i across c and −1.9 + 27i along c."]}, "run_times": {"this_property": ["r²SCAN single point with independent-particle optics (16 atoms, 256 k-points, 128-point k-mesh for the optics, 203 bands, k·p interpolation between the k-points): 2.0 min on 4 vCPUs (AMD EPYC)."]}}